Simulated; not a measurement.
{"formula": "Ti2TaC3", "space_group": "Pnma", "property": "electric field gradients and quadrupole couplings", "method": {"name": "r²SCAN", "program": "dft", "known_error": "In our tests on 74 crystals, 83 quadrupole couplings of various elements lay typically 10% from the measured ones, and within 25% four times in five, though small ones can be far off."}, "notes": ["The gradients are for atoms at rest. Vzz is the tensor's principal value of largest size. A coupling is the size of eQVzz/h, for the isotope's tabulated quadrupole moment Q (Stone, IAEA, INDC(NDS)-0833, 2021). A site's number counts its element's sites in the structure's order.", "Spin–orbit coupling is left out, which can move the gradients at and beside Ta. In our tests it moved some heavy elements' by next to nothing, and Bi's in Bi₂Se₃ by over half."], "caution": "Some of these results are doubtful; see the notes after them.", "structure": {"cell": {"a": 6.19, "b": 4.38, "c": 9.282}, "sites": [["Ti", "4c", 0.1238, 0.25, 0.0828], ["Ti", "4c", 0.1239, 0.25, 0.7515], ["Ta", "4c", 0.1274, 0.25, 0.4153], ["C", "4c", 0.3727, 0.25, 0.9157], ["C", "4c", 0.3757, 0.25, 0.2499], ["C", "4c", 0.3765, 0.25, 0.5839]], "relaxed_in": "r²SCAN", "starting_structure": "a calculated one from the Alexandria database"}, "values": {"sites": {"Ti1": {"Vzz_1e21_V_per_m2": -0.23, "asymmetry": 0.42, "Vzz_axis": "at 56° to its shortest bond (to C)", "isotope": "49Ti", "quadrupole_coupling_size_MHz": 1.37, "highest_NQR_line_MHz": 0.287}, "Ti2": {"Vzz_1e21_V_per_m2": -0.26, "asymmetry": 0.64, "Vzz_axis": "at 39° to its shortest bond (to C)", "isotope": "49Ti", "quadrupole_coupling_size_MHz": 1.54, "highest_NQR_line_MHz": 0.315}, "Ta": {"Vzz_1e21_V_per_m2": 1.58, "asymmetry": 0.61, "isotope": "181Ta", "quadrupole_coupling_size_MHz": 121, "highest_NQR_line_MHz": 24.9}, "C1": {"Vzz_1e21_V_per_m2": -0.39, "asymmetry": 0.57}, "C2": {"Vzz_1e21_V_per_m2": -0.56, "asymmetry": 0.03}, "C3": {"Vzz_1e21_V_per_m2": -0.31, "asymmetry": 0.08}}}, "ground_state": {"method": "r²SCAN", "program": "dft", "energy_above_hull_meV_per_atom": 0, "magnetic_order": "none"}, "notes_on_the_results": {"notes": ["At Ti1, a coarser mesh of k-points changes the gradient by 6%.", "At Ta, C1, C2 and C3, a coarser mesh of k-points may change the gradient by up to a quarter, or by 0.04 × 10²¹ V/m² where it is small."]}, "run_times": {"this_property": ["r²SCAN single point with electric field gradients, 2 runs (24 atoms): 12 s (336 k-points) and 18 s (770 k-points) on 16 vCPUs (AMD EPYC)."]}}